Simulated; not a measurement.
{"formula": "VWCoIr", "space_group": "Pmmm", "property": "Mössbauer parameters", "of": {"nucleus": "193Ir"}, "method": {"name": "r²SCAN", "program": "dft", "known_error": "These runs use the DFT code's usual PAW data, as the ground state did."}, "notes": ["The hyperfine field rests on the calculated magnetic order, leaves out its orbital and dipolar parts, which can be as large, and isn't given as a value. It has hardly been tested at this nucleus, and may be several times off.", "Spin–orbit coupling is left out, which can move the gradients at and beside W and Ir. In our tests it moved some heavy elements' by next to nothing, and Bi's in Bi₂Se₃ by over half.", "The gradients are those of the magnetic state, whose order, uneven filling of the orbitals or slight distortion can give a site a gradient or an asymmetry that the structure's symmetry forbids.", "The remaining notes are on the crystal's structure and ground state.", "r²SCAN puts the magnetic metals Cr, Fe and Co too low in energy beside many of their compounds, so one that has been made can seem unstable, most of all where that element is among its competing phases.", "r²SCAN can give a metal moments that are too large, or that the real one lacks, and can choose the wrong order."], "values": {"sites": {"Ir": {"isomer_shift_mm_per_s": 1.67, "quadrupole_splitting_mm_per_s": 0.95, "Vzz_1e21_V_per_m2": 6.11, "asymmetry": 0.18, "Vzz_axis": "along a", "contact_hyperfine_field_T": null}}}, "structure": {"cell": {"a": 3.716, "b": 3.739, "c": 3.844}, "sites": [["V", "1a", 0, 0, 0], ["W", "1d", 0.5, 0, 0.5], ["Co", "1g", 0, 0.5, 0.5], ["Ir", "1f", 0.5, 0.5, 0]], "relaxed_in": "r²SCAN", "starting_structure": "a calculated one from the Alexandria database"}, "ground_state": {"method": "r²SCAN", "program": "dft", "energy_above_hull_meV_per_atom": 117, "magnetic_order": "antiferromagnetic"}, "notes_on_the_results": {"notes": ["The parameters are for atoms at rest. Velocities are for the γ ray of 73 keV. The splitting has the sign of eQVzz, for the ground level's tabulated quadrupole moment Q of +751 mb (Stone, IAEA, INDC(NDS)-0833, 2021).", "At Ir, a coarser mesh of k-points changes the quadrupole splitting by 0.05 mm/s.", "At Ir the calculation gives a contact hyperfine field of size 18.7 T.", "By Löwdin's projections in the DFT code, Ir's d orbitals hold 7.92 electrons, and dxy + dx²−y² − (dxz + dyz)/2 − dz² is −0.07, with z along the axis of Vzz. These counts move charge from anions to cations, so they compare only between sites with like neighbours, and to about 0.03 electron. A positive imbalance makes Vzz more positive, but uneven p orbitals, which aren't counted, often outweigh it.", "The isomer shift is against Ir metal, from the density at the nucleus by a straight line that is fitted to the measured shifts of 7 sites. So few sites make the known error itself unsure, and five of them are complex ions, which we calculated in salts of our own choice."]}, "run_times": {"this_property": ["r²SCAN single point with electric field gradients, 3 runs (8 atoms, 3,600 k-points, spin-polarised): 83 s to 4.9 min each on 16 vCPUs (Intel Xeon), summing to 7.7 min.", "r²SCAN search for the lowest filling of the orbitals with electric field gradients (8 atoms, 3,600 k-points, spin-polarised): 5.6 min on 16 vCPUs (Intel Xeon).", "r²SCAN single point with electric field gradients on a coarser k-mesh as a check, 3 runs (8 atoms, 1,764 k-points, spin-polarised): 84 to 99 s each on 16 vCPUs (Intel Xeon), summing to 4.6 min.", "r²SCAN search for the lowest filling of the orbitals with electric field gradients on a coarser k-mesh as a check (8 atoms, 1,764 k-points, spin-polarised): 1.8 min on 16 vCPUs (Intel Xeon).", "r²SCAN single point (8 atoms, 800 k-points, spin-polarised): 23 s on 16 vCPUs (AMD EPYC).", "Together these used 5.4 vCPU-hours."]}}